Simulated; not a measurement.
{"material": "amorphous SiO₂/largely crystalline HfO₂ with an oxide layer of 50% Mg and 50% Zr", "family": "dipole layers between amorphous silica and largely crystalline hafnia", "design": {"dopant": "Zr", "codopant": "Mg", "share": 50}, "added_cations_1e14_per_cm2": {"Mg": 3.63, "Zr": 3.63}, "method": "Learned potentials made this structure. NEP89 quenched the two films, and PET-MAD relaxed them, and then, with every mass set to 25 u, melted the middle of the stack at 5000 K, held it at 3200 K for 4.5 ps, cooled it to 1400 K in 9 ps and then to 100 K, and relaxed it. r²SCAN at 500 eV (PAW, Γ point, dipole correction) then relaxed it for up to 12 steps, towards 0.12 eV/Å. Atoms tagged 0 stayed where the potentials put them, and those tagged 2 moved as one body. The undoped stacks' and crystalline oxides' values were calculated beforehand in the DFT code, with the same PAW files. A threshold shift is the vacuum step of a blank, which is the same stack with a layer of HfO₂, less this stack's.", "check_against_measurements": "This method missed its check: for six elements, differences between mean shifts were 0.32 V off, where 0.25 was allowed and predicting no change gives 0.44. That supports a large change's direction, and not its size. The other quantities are unchecked. No measured shift was compared for Zr.", "limits": "There is no silicon channel, gate metal or fixed charge, and the layer was put at the interface by hand. The potentials have no explicit long-range electrostatics. PET-MAD's energies favour large dipoles more than r²SCAN's do, so it probably exaggerates differences between layers. The slab's free faces can set its gap. The melt's height is fixed by an assumed volume for each oxide, which the added thickness mostly repeats.", "note": "This is one small glass. Its step scatters from glass to glass by 0.6 to 1.2 V, depending on the layer, so only the mean of many is a prediction. A state's shares are as the DFT code divides it among the atoms, and another division would give other shares.", "zero_of_the_shifts": "The blank only adds HfO₂ to HfO₂, which should shift nothing, yet its vacuum step lies 0.26 ± 0.05 V from that of the stack with no layer, for an unknown cause. So the zero of these shifts is unsure by about that much, and those from the blank were mostly more negative than the measured ones. This layer's mean shift is negative from the blank and positive from the stack with no layer, so the calculation doesn't show which way it moves a threshold.", "threshold_shift_of_all_cells_V": {"mean": -0.186, "standard_error": 0.068, "cells": 127, "mean_from_the_stack_with_no_layer": 0.075}, "r2SCAN": {"vacuum_step_hafnia_less_silica_eV": -1.668, "slab_gap_eV": 4.266, "highest_filled_state_shares": {"Si": 0.03, "O": 0.94, "Hf": 0.0, "Zr": 0.0, "Mg": 0.02}, "lowest_empty_state_shares": {"Si": 0.01, "O": 0.42, "Hf": 0.23, "Zr": 0.32, "Mg": 0.03}, "threshold_shift_V": -0.249, "largest_force_left_eV_per_angstrom": 1.008, "dopants": {"Mg": {"effective_coordination_number": 4.17, "oxygen_bond_angstrom": 2.018, "share_of_its_oxygens_on_Si": 0.47, "share_of_its_oxygens_on_Hf": 0.82}, "Zr": {"effective_coordination_number": 5.32, "oxygen_bond_angstrom": 2.096, "share_of_its_oxygens_on_Si": 0.11, "share_of_its_oxygens_on_Hf": 0.83}}, "Si_O_Si_bridges": 41, "oxygens_on_one_Si": 14, "O_O_bonds": 0}, "structure_from_the_learned_potentials": {"cell_angstrom": [10.5, 10.5, 28.0], "elements": "Si Si O O Si O Si O O O O O Si O O O Si O O O O Si O O Si O O O O O Si O O O O O O Si O O Si O O O Si O O O O O O Si O Si O O O Si O Si Si O Si Si Si Si Si O Si O Si O O O O Hf O Hf O O Hf O O Hf Hf Hf O Hf Hf O Hf O O O O O O O O Hf Hf O O O Hf Hf O Hf O O O O O Hf O O Hf Hf O O O Hf O O O O O Hf O O O Hf Hf O O O O Hf Hf Hf O O O O O O Zr Mg Mg O Mg Zr O Mg O O Zr O Zr O O O O O", "tags": "11101100101010010100111100111001100011101110011100100000011110100000011022212222111112112111122221212221221222112112221111211121112221221121212111111111111111111111", "positions_angstrom": [[1.462, 5.916, 12.485], [9.667, 4.366, 11.096], [1.314, 6.902, 11.228], [8.092, 8.083, 7.493], [0.185, 2.759, 8.806], [2.888, 5.217, 12.638], [3.524, 4.917, 7.518], [3.116, 3.634, 6.574], [1.679, 8.944, 9.618], [4.098, 6.416, 5.026], [6.336, 4.116, 9.765], [0.769, 2.7, 5.597], [3.348, 0.147, 12.551], [2.774, 8.664, 5.996], [2.64, 6.227, 7.159], [7.616, 1.528, 9.498], [5.498, 5.743, 5.659], [0.139, 4.085, 9.8], [1.29, 6.825, 5.071], [4.812, 10.078, 5.59], [4.424, 9.712, 13.388], [5.435, 7.905, 10.761], [0.109, 4.892, 12.356], [3.597, 1.63, 13.119], [6.309, 0.128, 5.785], [5.06, 5.32, 7.165], [3.402, 10.472, 10.896], [4.504, 7.44, 12.052], [3.657, 4.418, 9.038], [6.863, 2.955, 7.228], [2.055, 2.389, 6.553], [5.114, 2.1, 8.869], [1.94, 9.974, 13.106], [10.346, 6.828, 7.412], [1.585, 2.335, 8.112], [8.13, 5.674, 8.506], [4.258, 3.184, 11.146], [8.807, 1.601, 10.594], [2.288, 3.695, 14.556], [6.619, 6.899, 5.602], [0.553, 8.171, 10.516], [10.186, 1.518, 9.709], [6.206, 6.623, 10.138], [3.594, 10.123, 8.025], [2.75, 7.057, 5.765], [8.444, 5.429, 10.976], [4.32, 8.331, 9.657], [8.826, 0.522, 11.758], [6.418, 1.572, 5.025], [9.166, 7.465, 5.171], [9.701, 7.685, 9.677], [3.431, 10.082, 6.419], [10.021, 4.987, 5.66], [7.791, 7.989, 5.885], [2.642, 0.963, 6.055], [6.151, 4.342, 5.051], [6.517, 0.387, 7.37], [4.655, 8.115, 13.512], [10.343, 9.004, 11.696], [3.236, 9.52, 9.542], [4.827, 3.47, 9.71], [9.66, 3.036, 7.58], [7.223, 5.439, 9.862], [9.029, 7.041, 8.332], [10.364, 6.546, 5.801], [6.956, 3.012, 5.595], [6.589, 1.735, 8.255], [8.534, 3.008, 5.198], [9.867, 3.431, 6.006], [0.429, 1.88, 13.612], [0.998, 2.736, 14.841], [7.341, 9.453, 5.332], [5.924, 7.305, 22.968], [8.317, 9.054, 20.961], [3.117, 0.304, 22.916], [2.807, 5.609, 15.288], [5.595, 2.055, 21.158], [9.734, 0.301, 21.447], [5.924, 0.305, 22.969], [3.067, 9.056, 20.959], [10.404, 10.481, 13.206], [4.205, 2.004, 17.152], [1.276, 1.958, 16.267], [2.997, 2.074, 18.795], [10.498, 3.844, 17.382], [7.068, 9.054, 22.546], [6.364, 5.166, 18.313], [8.246, 1.846, 18.859], [4.482, 7.305, 21.442], [4.12, 3.812, 19.238], [2.811, 8.986, 18.734], [6.678, 9.902, 16.227], [4.452, 9.009, 17.498], [5.595, 5.554, 21.156], [3.066, 2.056, 20.96], [0.675, 0.301, 22.972], [3.066, 5.558, 20.96], [1.521, 5.505, 16.869], [8.365, 3.806, 22.921], [8.188, 5.727, 18.87], [1.82, 5.552, 22.547], [5.924, 3.806, 22.97], [0.345, 9.053, 21.159], [4.248, 0.391, 19.292], [7.069, 5.554, 22.547], [1.82, 2.052, 22.547], [8.686, 9.397, 13.779], [7.069, 2.054, 22.547], [0.674, 3.803, 22.975], [3.115, 3.804, 22.915], [4.158, 7.214, 19.375], [8.416, 6.479, 14.39], [8.316, 2.056, 20.962], [5.433, 7.177, 17.754], [0.372, 10.086, 15.137], [3.116, 7.305, 22.918], [9.732, 7.302, 21.447], [4.483, 3.806, 21.443], [1.716, 7.243, 18.98], [7.024, 0.082, 18.922], [4.552, 4.616, 15.101], [2.734, 5.515, 18.814], [0.344, 5.552, 21.16], [9.546, 1.944, 17.363], [9.278, 8.884, 17.044], [9.51, 7.342, 19.342], [0.344, 2.053, 21.162], [5.549, 0.391, 17.575], [9.145, 3.797, 19.187], [1.63, 8.843, 16.977], [0.676, 7.302, 22.972], [1.821, 9.051, 22.546], [9.732, 3.802, 21.448], [1.782, 0.38, 18.527], [8.365, 7.305, 22.921], [8.366, 0.303, 22.919], [6.599, 6.918, 16.214], [8.369, 9.047, 18.859], [4.484, 0.306, 21.444], [4.094, 3.605, 13.032], [5.594, 9.055, 21.156], [9.572, 0.217, 19.271], [8.316, 5.556, 20.962], [6.982, 4.101, 15.824], [4.001, 5.738, 17.198], [1.156, 6.46, 14.035], [6.63, 5.519, 14.478], [2.012, 8.917, 14.922], [0.272, 7.275, 17.604], [8.888, 3.004, 11.416], [8.238, 9.152, 11.813], [7.723, 8.477, 15.241], [3.541, 7.532, 14.626], [9.958, 5.428, 14.311], [7.011, 7.556, 18.914], [5.929, 4.435, 12.992], [5.466, 3.853, 17.035], [6.606, 2.274, 17.82], [0.334, 0.18, 17.037], [6.158, 7.772, 13.979], [10.339, 3.829, 15.321], [9.49, 5.618, 17.358], [6.516, 8.984, 11.143], [1.571, 3.663, 18.695]]}, "structure_after_r2SCAN": {"cell_angstrom": [10.5, 10.5, 28.0], "elements": "Si Si O O Si O Si O O O O O Si O O O Si O O O O Si O O Si O O O O O Si O O O O O O Si O O Si O O O Si O O O O O O Si O Si O O O Si O Si Si O Si Si Si Si Si O Si O Si O O O O Hf O Hf O O Hf O O Hf Hf Hf O Hf Hf O Hf O O O O O O O O Hf Hf O O O Hf Hf O Hf O O O O O Hf O O Hf Hf O O O Hf O O O O O Hf O O O Hf Hf O O O O Hf Hf Hf O O O O O O Zr Mg Mg O Mg Zr O Mg O O Zr O Zr O O O O O", "tags": "11101100101010010100111100111001100011101110011100100000011110100000011022212222111112112111122221212221221222112112221111211121112221221121212111111111111111111111", "positions_angstrom": [[1.377, 5.808, 12.422], [9.622, 4.256, 11.094], [1.324, 6.752, 11.129], [8.092, 8.083, 7.493], [0.176, 2.718, 8.794], [2.781, 5.072, 12.715], [3.524, 4.917, 7.518], [3.116, 3.634, 6.574], [1.655, 8.847, 9.551], [4.098, 6.416, 5.026], [6.263, 4.07, 9.724], [0.769, 2.7, 5.597], [3.355, -0.097, 12.504], [2.774, 8.664, 5.996], [2.64, 6.227, 7.159], [7.594, 1.515, 9.5], [5.498, 5.743, 5.659], [0.101, 4.021, 9.806], [1.29, 6.825, 5.071], [4.812, 10.078, 5.59], [4.445, 9.471, 13.325], [5.356, 7.798, 10.653], [0.067, 4.782, 12.334], [3.669, 1.378, 13.053], [6.309, 0.128, 5.785], [5.06, 5.32, 7.165], [3.41, 10.292, 10.855], [4.431, 7.248, 11.91], [3.628, 4.428, 9.032], [6.863, 2.955, 7.228], [2.055, 2.389, 6.553], [5.084, 2.053, 8.814], [1.945, 9.728, 13.03], [10.346, 6.828, 7.412], [1.585, 2.335, 8.112], [8.13, 5.674, 8.506], [4.084, 3.052, 11.018], [8.807, 1.512, 10.564], [2.301, 3.374, 14.471], [6.619, 6.899, 5.602], [0.57, 8.046, 10.457], [10.175, 1.45, 9.667], [6.221, 6.577, 10.072], [3.594, 10.123, 8.025], [2.75, 7.057, 5.765], [8.379, 5.286, 10.964], [4.262, 8.187, 9.522], [8.804, 0.357, 11.659], [6.418, 1.572, 5.025], [9.166, 7.465, 5.171], [9.671, 7.629, 9.684], [3.431, 10.082, 6.419], [10.021, 4.987, 5.66], [7.791, 7.989, 5.885], [2.642, 0.963, 6.055], [6.151, 4.342, 5.051], [6.517, 0.387, 7.37], [4.589, 7.861, 13.394], [10.356, 8.816, 11.666], [3.218, 9.413, 9.472], [4.759, 3.41, 9.646], [9.66, 3.036, 7.58], [7.195, 5.365, 9.816], [9.029, 7.041, 8.332], [10.364, 6.546, 5.801], [6.956, 3.012, 5.595], [6.589, 1.735, 8.255], [8.534, 3.008, 5.198], [9.867, 3.431, 6.006], [0.56, 1.598, 13.412], [1.005, 2.437, 14.692], [7.341, 9.453, 5.332], [5.557, 6.923, 22.496], [7.949, 8.672, 20.489], [2.749, -0.078, 22.443], [2.747, 5.356, 15.017], [5.228, 1.673, 20.685], [9.366, -0.081, 20.974], [5.556, -0.077, 22.496], [2.7, 8.674, 20.486], [10.355, 10.275, 13.06], [3.945, 1.571, 16.738], [1.172, 1.719, 16.202], [2.591, 1.732, 18.244], [10.236, 3.44, 17.08], [6.7, 8.672, 22.073], [6.12, 4.481, 18.053], [7.926, 1.468, 18.403], [4.115, 6.923, 20.969], [3.785, 3.396, 18.725], [2.484, 8.564, 18.342], [6.508, 8.909, 16.622], [3.995, 8.725, 16.978], [5.228, 5.172, 20.684], [2.699, 1.674, 20.487], [0.307, -0.08, 22.499], [2.699, 5.176, 20.487], [1.352, 5.171, 16.505], [7.997, 3.424, 22.448], [7.849, 5.352, 18.339], [1.452, 5.17, 22.074], [5.556, 3.424, 22.498], [-0.023, 8.671, 20.686], [3.891, 0.017, 18.86], [6.702, 5.172, 22.074], [1.452, 1.67, 22.074], [8.532, 9.149, 13.671], [6.701, 1.672, 22.074], [0.307, 3.421, 22.502], [2.747, 3.423, 22.442], [3.879, 6.927, 18.873], [8.39, 6.205, 14.163], [7.949, 1.674, 20.49], [5.211, 7.011, 17.256], [0.236, 9.835, 14.95], [2.749, 6.923, 22.445], [9.364, 6.92, 20.974], [4.116, 3.424, 20.97], [1.4, 6.823, 18.685], [6.626, -0.19, 18.75], [4.55, 4.364, 14.803], [2.498, 5.172, 18.368], [-0.023, 5.171, 20.687], [9.286, 1.556, 16.938], [9.056, 8.522, 16.684], [9.112, 7.014, 18.861], [-0.024, 1.671, 20.689], [5.19, -0.028, 17.332], [8.827, 3.414, 18.731], [1.258, 8.411, 16.706], [0.308, 6.92, 22.499], [1.453, 8.669, 22.073], [9.364, 3.42, 20.975], [1.44, -0.041, 18.259], [7.998, 6.923, 22.449], [7.998, -0.079, 22.447], [6.689, 6.321, 16.135], [7.811, 8.651, 18.37], [4.116, -0.076, 20.971], [4.037, 3.329, 12.91], [5.227, 8.674, 20.683], [9.177, -0.213, 18.758], [7.949, 5.175, 20.489], [6.914, 3.636, 15.506], [3.841, 5.458, 16.818], [1.05, 6.434, 13.939], [6.602, 5.083, 14.262], [1.813, 8.531, 14.725], [-0.024, 6.911, 17.339], [8.9, 2.87, 11.45], [8.108, 9.033, 11.722], [7.745, 7.963, 15.026], [3.47, 7.296, 14.472], [9.984, 5.265, 14.46], [6.588, 7.056, 18.674], [5.908, 4.076, 12.737], [5.281, 3.389, 16.659], [6.397, 1.698, 17.171], [-0.005, -0.224, 16.856], [6.036, 7.408, 13.941], [10.255, 3.454, 15.026], [9.312, 5.248, 16.889], [6.366, 8.92, 11.102], [1.251, 3.354, 18.399]]}, "run_times": ["melt and quench of 2 cells with the learned potential PET-MAD, 64 runs (164 atoms): 2,145 to 4,724 s each on 4 vCPUs (AMD EPYC, Intel Xeon).", "r²SCAN relaxation, 127 runs (164 atoms): 98 to 1,416 s each on 16 vCPUs (AMD EPYC, Intel Xeon).", "HSE06 single point, 4 runs (164 atoms): 370 to 740 s each on 16 vCPUs (AMD EPYC, Intel Xeon)."]}